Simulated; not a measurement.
{"formula": "C", "space_group": "Fd-3m", "property": "the optical frequencies, with the atoms that move in each", "method": {"name": "lattice dynamics at Γ, starting from the crystal as relaxed in B3LYP", "program": "our DFT code", "run_in": "B3LYP", "as_run": ["Our DFT code calculated the vibrations at Γ by perturbation theory in B3LYP, for the relaxed crystal."], "in_general": "The harmonic frequencies at the zone centre of the primitive cell are calculated in the ground state's own method and magnetic order, for a metal or an insulator. They leave out the longitudinal shift, anharmonicity and the rest of the zone, so they can't show that a crystal is stable. Against 15 or more crystals' measurements, r²SCAN's and HSE06's highest frequency was typically 2 or 3% off, more if soft. Our DFT code gives the force constants, or VASP the forces on displaced atoms, from which our own scripts take them. The scripts impose the crystal's symmetry and the acoustic sum rule, and find the modes."}, "notes": ["Our DFT code calculated the vibrations at Γ by perturbation theory in B3LYP, for the relaxed crystal."], "values": {"lowest_optical_vibration_at_Γ_in_cm⁻¹": 1339, "highest_vibration_at_Γ_without_the_longitudinal_shift_in_cm⁻¹": 1339}, "structure": {"origin_choice": 2, "cell": {"a": 3.568}, "sites": [["C", "8a", 0.125, 0.125, 0.125]], "relaxed_in": "B3LYP", "starting_structure": "a measured one from the Crystallography Open Database"}, "notes_on_the_results": {"notes": ["Optical vibrations at Γ in cm⁻¹: 1339 (×3).", "The root mean square of all the frequencies at Γ, with the three acoustic ones as zero, is 947 cm⁻¹."]}, "run_times": {"this_calculation": ["Our DFT code, B3LYP DFPT Γ-point phonons with their ground state (2 atoms, 9×9×9 k-mesh): 11 s on 16 vCPUs (Intel Xeon)."]}}